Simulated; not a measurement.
{"formula": "Bi2Te2O5(TeO3)2", "space_group": "P2_1/c", "property": "point defect", "of": {"defect": "Pb on Bi's site", "site": ["Bi", "4e", 0.347, 0.6106, 0.915]}, "method": {"name": "r²SCAN supercell at one k-point, searched from several starting structures in PBEsol, corrected for its size, and set against HSE06's band edges", "program": "VASP 6.6.1, with our DFT code for the band edges and the permittivity, and pydefect 0.10.1 for the correction", "known_error": "Twenty-four acceptors' levels were 0.26 eV from measured ones on average, and mostly too deep; formation energies were 0.5 eV off for Schottky and Frenkel pairs, nearly all in halides, and a like calculation of neutral oxygen vacancies was 0.8 eV off."}, "notes": ["Spin–orbit coupling is left out, and could move a level in the 6p shell of Pb by half an eV or more, though hardly one in its 6s shell.", "Only the nearest neighbours are listed, so longer bonds may be left out. In such a compound of Bi, HSE06's gap may be too wide as well as too narrow, and the levels' depths err with it. The edges' error also passes into the formation energies of charged states, and of those with a shallow or localised carrier.", "The remaining notes are on the crystal's structure and ground state.", "Without spin–orbit coupling, the gap in r²SCAN of a compound of Pb, Bi or Po can be far wider than the real one, as it is in PbTe and Bi₂Te₃.", "With spin–orbit coupling a gap in r²SCAN is usually too narrow, so it needn't be nearer the real one than the gap without."], "caution": "Some of these results are doubtful; see the notes after them.", "values": {"host_band_gap_eV": 4.07, "stable_charges": [-1], "further_charges_may_be_stable": true, "transition_levels": [], "formation_energy_with_fermi_level_at_valence_band_top_eV": {"-1": 2.08}, "formation_energy_with_fermi_level_in_mid_gap_eV": 0.05, "growth_for_these_energies": {"favours_the_defect": "most", "chemical_potentials_from_elements_at_0_K_eV": {"Pb": -1.88, "Bi": -1.91}, "in_equilibrium_with": ["solid TeO₂ from the Materials Project", "solid BiTeO₄ from the Materials Project", "solid Pb₂Te₃O₈ from the Materials Project"]}}, "structure": {"cell": {"a": 7.019, "b": 8.015, "c": 19.64, "beta": 105.76}, "sites": [["Bi", "4e", 0.143, 0.1183, 0.0778], ["Bi", "4e", 0.347, 0.6106, 0.915], ["Te", "4e", 0.0351, 0.1643, 0.2542], ["Te", "4e", 0.1827, 0.6431, 0.0722], ["Te", "4e", 0.3395, 0.1197, 0.926], ["Te", "4e", 0.4874, 0.0846, 0.7424], ["O", "4e", 0.0571, 0.6762, 0.9702], ["O", "4e", 0.0637, 0.6466, 0.3444], ["O", "4e", 0.0991, 0.0717, 0.958], ["O", "4e", 0.2062, 0.5226, 0.7666], ["O", "4e", 0.2077, 0.154, 0.7493], ["O", "4e", 0.2439, 0.169, 0.3925], ["O", "4e", 0.321, 0.6544, 0.5836], ["O", "4e", 0.3673, 0.519, 0.0373], ["O", "4e", 0.3856, 0.6033, 0.1885], ["O", "4e", 0.4616, 0.1724, 0.0218], ["O", "4e", 0.4765, 0.224, 0.6649]], "relaxed_in": "r²SCAN", "starting_structure": "a measured one from the Crystallography Open Database"}, "ground_state": {"method": "r²SCAN", "program": "our DFT code", "energy_above_hull_meV_per_atom": 0, "magnetic_order": "none"}, "notes_on_the_results": {"notes": ["Charges from +1 to −1 were calculated, in a supercell of 136 atoms whose images lie 10.7 Å apart. There, at one mean-value k-point, away from Γ, VASP relaxed eight defect structures with PBEsol, and then, with r²SCAN, the best at each charge that the defect held. A relaxation stops, often at its first step in the second functional, once it is predicted to gain under 4 meV more in the first or 8 meV in the second, and that gain is counted. One that runs out of steps may have up to 50 meV left. The size correction (after Kumagai and Oba) uses a static permittivity of 25 to 30 by axis. Of two sites it is on the one that is lowest at a charge of −1, by 0.05 eV in PBEsol. Its other charges were started only there, and on another site its levels may differ.", "Aligned by the mean electrostatic potential, HSE06's valence-band top lies 0.50 eV below r²SCAN's, and its conduction-band bottom 0.27 eV above r²SCAN's, whose gap is 3.30 eV with the supercell's settings. These values leave out spin–orbit coupling, which narrows the ground state's gap by 0.27 eV. Unless it is said below, a deep level stays put while those edges move, so its depth changes by that edge's shift.", "At a charge of −1, it has 6 O at 2.39 to 2.70 Å, where Bi had 6 O at 2.23 to 2.61 Å. At a charge of +1, it has 7 O at 2.22 to 2.41 Å, where Bi had 6 O at 2.23 to 2.61 Å, and one O atom has moved 0.8 Å towards the defect's site.", "The following capture's numbers are only for information, and aren't settled, since the energy of one of its two charges isn't. At a charge of 0 the defect can capture an electron from the conduction-band bottom, which frees 3.25 eV. The atoms then move, by 4.4 amu^½ Å in mass-weighted distance, and give 0.89 eV to phonons, so the emission peaks at 2.36 eV. Of that relaxation, 0.21 eV is the correction for the cell's size, mostly for the ions' polarisation beyond it. The motion and its forces are only those within the cell. By the forces that set off that motion, the phonons' mean energy is 53 meV, and so the Huang–Rhys factor is 17. That makes the band 0.51 eV wide at half its height in the cold, and 0.58 eV at 300 K. The two states' parabolas cross 1.6 eV up, which is the classical barrier to capture without light. Any error in HSE06's gap passes into these energies. This capture is at the level (0/−1), 0.82 eV above the valence-band top and 3.25 eV below the conduction-band bottom. That isn't among the levels above, since the state at a charge of 0 misses being stable by 0.15 eV where it comes nearest. In that state the hole traps itself. 33% of its orbital is on one Pb, with 32% in all on three O nearby. The Pb's 5 bonds to O, of 2.39 to 2.63 Å, shorten by between 0.08 and 0.20 Å. Another bond of 2.44 Å, between one O and one Te, shortens by 0.16 Å.", "At a charge of +1, but for the move of the valence-band top to HSE06's, holes are bound hardly more deeply than in the perfect crystal, if at all, and may lie on the host. So that charge isn't counted. Whether a charge more positive than −1 is stable isn't known, since that turns on an energy that this method can't give.", "These numbers aren't settled, and are only for information. With the Fermi level at the valence-band top, the formation energy came out at 0.14 eV at a charge of +1 and 1.26 eV at 0. Counted from the valence-band top, the runs put the level (+1/−1) at 0.97 eV.", "O₂ is taken as no richer than at 1000 K and 1 bar, and all else is at 0 K. With the Fermi level less than 1.98 eV below the conduction-band bottom its energy is below zero, so it would form until it had pushed the Fermi level back.", "The remaining notes are on the crystal's structure and ground state.", "The ground state's band edges weren't searched for again with spin–orbit coupling, so its gap with that may be too wide."]}, "run_times": {"this_property": ["Our DFT code, r²SCAN single point (68 atoms, 12 k-points): 15 s on 16 vCPUs (AMD EPYC).", "Our DFT code, HSE06 single point with band energies (68 atoms, 4 k-points, bands at 3 k-points): 6.6 min on 32 vCPUs (AMD EPYC).", "Our DFT code, r²SCAN single point with band energies (68 atoms, 24 k-points, bands at 4 k-points): 29 s on 16 vCPUs (AMD EPYC).", "Our DFT code, r²SCAN DFPT Γ-point phonons, permittivity and Born charges with their ground state (68 atoms, 12 k-points, further k-points of its own for the field's response): 11 min on 16 vCPUs (AMD EPYC).", "Our DFT code, r²SCAN DFPT Γ-point phonons with their ground state (68 atoms, 40 k-points): 42 min on 16 vCPUs (AMD EPYC).", "pydefect, finite-size charge corrections, 14 runs: 2 to 9 s each on 4 vCPUs (AMD EPYC), summing to 67 s.", "Its runs, timed or not, include those on the perfect crystal, and any on an element, but not those behind its hull of competing phases."]}}